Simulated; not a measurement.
{"formula": "Cs2Ge2S5", "space_group": "C2/c", "property": "relaxed structure and formation energy", "method": {"name": "r²SCAN+rVV10", "program": "dft"}, "notes": ["A learned potential took the relaxation's first steps, and DFT finished it. No distortion of lower symmetry was looked for, except any that an order of spins or orbitals brings, so the crystal may be unstable against one.", "The hull is built from a list of measured and predicted phases of these elements, in the same method. Most of those were relaxed by a learned potential and then loosely by DFT, which in a few left the potential's cell as it was.", "A label such as Cs1 counts that element's sites, in the structure's order.", "The formation energy is relative to bcc Cs, diamond Ge and orthorhombic S₈.", "Our list of phases has no other structure of this formula, so none was compared.", "The gap in r²SCAN+rVV10 is typically 20 to 30% too narrow, by our tests."], "structure": {"cell": {"a": 15.642, "b": 15.832, "c": 9.477, "beta": 107.64}, "sites": [["Cs", "8f", 0.1349, 0.0695, 0.1443], ["Cs", "8f", 0.1524, 0.3635, 0.376], ["Ge", "8f", 0.0648, 0.2044, 0.6227], ["Ge", "8f", 0.1069, 0.3693, 0.9009], ["S", "4e", 0, 0.5488, 0.25], ["S", "4e", 0, 0.8817, 0.25], ["S", "8f", 0.0438, 0.2832, 0.0298], ["S", "8f", 0.1149, 0.1307, 0.4778], ["S", "8f", 0.1721, 0.2858, 0.7687], ["S", "8f", 0.2065, 0.443, 0.0524]], "relaxed_in": "r²SCAN+rVV10", "before_relaxation": {"source": "a measured one from the Crystallography Open Database", "space_group": "C2/c", "cell": {"a": 15.714, "b": 15.858, "c": 9.491, "beta": 106.74}, "sites": [["Cs", "8f", 0.1353, 0.0704, 0.145], ["Cs", "8f", 0.1534, 0.3638, 0.3717], ["Ge", "8f", 0.0642, 0.2048, 0.6214], ["Ge", "8f", 0.1048, 0.3685, 0.898], ["S", "4e", 0, 0.5505, 0.25], ["S", "4e", 0, 0.8803, 0.25], ["S", "8f", 0.042, 0.2831, 0.0282], ["S", "8f", 0.1157, 0.1304, 0.4794], ["S", "8f", 0.1694, 0.2855, 0.7654], ["S", "8f", 0.203, 0.4424, 0.0452]]}}, "values": {"formation_energy_eV_per_atom": -0.952, "energy_above_hull_meV_per_atom": 0, "cohesive_energy_eV_per_atom": 3.74, "band_gap_eV": 2.96, "gap_is_direct": false, "least_direct_gap_eV": 2.98, "density_g_per_cm3": 3.39, "volume_Å3_per_atom": 31.06, "magnetic_order": "none", "dimensions_of_bonding": 3, "is_polar": false, "nearest_neighbours_Å": {"Ge–S": 2.12, "Cs–S": 3.41}, "neighbours": {"Cs1": "9 S at 3.41 to 3.95 Å", "Cs2": "9 S at 3.45 to 4.16 Å and 1 Ge at 3.95 Å", "Ge1 and Ge2": "4 S at 2.12 to 2.27 Å [GeS₄ tetrahedron, angles 104 to 113°]", "S1": "2 Ge at 2.25 Å (110° apart) and 2 Cs at 3.74 Å", "S2": "2 Ge at 2.25 Å (106° apart) and 4 Cs (2 at 3.77 and 2 at 3.95 Å)", "S3": "2 Ge at 2.25 Å (111° apart) and 3 Cs (1 at 3.45, 1 at 3.67 and 1 at 3.70 Å)", "S4": "1 Ge at 2.12 Å and 5 Cs at 3.41 to 3.90 Å", "S5": "2 Ge at 2.23 and 2.27 Å (107° apart) and 3 Cs (1 at 3.68, 1 at 3.84 and 1 at 4.16 Å)", "S6": "1 Ge at 2.12 Å and 4 Cs at 3.47 to 3.76 Å"}, "shortest_distances_of_other_pairs_Å": {"Ge–Ge": 3.59}, "lowest_mixture_of_other_formulas": [{"formula": "Cs2GeS3", "space_group": "C2/m", "share_of_atoms": 0.667, "formation_energy_eV_per_atom": -1.163, "structure_is_by_analogy": true}, {"formula": "GeS2", "space_group": "I-42d", "share_of_atoms": 0.333, "formation_energy_eV_per_atom": -0.399, "structure_is_from": "the Materials Project"}], "energy_above_that_mixture_meV_per_atom": -43}, "measured": ["Measured at 294 K: a = 15.714 Å, b = 15.858 Å, c = 9.491 Å and β = 106.74° (Klepp and Zeitlinger, Zeitschrift für Kristallographie - New Crystal Structures 215, 7, 2000; COD 8101230). The relaxed volume is 1.2% smaller. In the measured cell, the relaxed fractional coordinates put every atom within 0.08 Å of its measured place.", "Measured: volume 31.46 Å³/atom (294 K, diffraction)."], "notes_on_the_results": {"notes": ["Through its 4 S, each Ge shares corners with 3 Ge (Ge–S–Ge 106 to 111°). That count leaves out Cs.", "The relaxed crystal is itself among the listed phases, one from the Materials Project, and the Materials Project or the COD lists a sample in its space group.", "No moments survive from a start with parallel spins.", "The band gap is indirect, from a point near k = (0.12, 0, −0.29) to Γ. At their nearest, the two edges' k-points lie 0.19 Å⁻¹ apart. The least direct gap lies at Γ. Here k is in the reciprocal axes of the conventional cell."], "on_the_method": {"known_error": "On compounds with a large volume per atom in our tests, it missed measured formation enthalpies by 0.06 eV per atom and volumes by 1.7% on average. Its competing phases and elements may have used any of our builds. Put on one zero, their energies agreed within 0.13 meV per atom in nine of ten, but about one magnetic run in fifty ended in another state."}}, "run_times": {"relaxation_and_ground_state": ["The learned potential PET-MAD, first guess at the structure, which DFT may not use (36 atoms): 16 s on 4 vCPUs (Intel Xeon).", "r²SCAN+rVV10 single point (36 atoms, 12 k-points, spin-polarised): 3.7 min on 4 vCPUs (AMD EPYC 7R43).", "r²SCAN+rVV10 single point (36 atoms, 36 k-points): 3 s on one H100 GPU.", "r²SCAN+rVV10 relaxation (36 atoms, 12 k-points, 6 steps): 36 s on 4 vCPUs (AMD EPYC 9R45).", "r²SCAN+rVV10 single point with band energies (36 atoms, 12 k-points, bands at 30 k-points): 18 s on 16 vCPUs (AMD EPYC).", "r²SCAN+rVV10 single point with band energies (36 atoms, 12 k-points, bands at 21 k-points): 36 s on 4 vCPUs (Intel Xeon 6975P-C).", "Together these used 26 vCPU-minutes and 3 s of an H100."]}}